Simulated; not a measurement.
{"formula": "Rb2K3TcO6", "space_group": "C2/m", "property": "effective masses", "method": {"name": "r²SCAN without spin–orbit coupling or phonons, as the bare bands' conductivity masses, averaged over each edge's carriers at 300 K", "program": "The DFT code and BoltzTraP2 26.3.1", "known_error": "We have no test on bands as narrow as its holes', whose masses depend strongly on the functional, and whose real carriers often hop as small polarons, while in our tests the electrons' masses of 12 semiconductors were 8% off HSE06's."}, "notes": ["A carrier's mass is the harmonic mean over directions.", "The distance to the next band is the least at one k-point, among the states within 0.1 eV of the edge.", "Coordinates of k are in the reciprocal axes of the conventional cell.", "The remaining notes are on the crystal's structure and ground state.", "The gap in r²SCAN is typically 20 to 30% too narrow, by our tests."], "values": {"electron_mass_mₑ": 2.2, "electron_masses_by_direction_mₑ": {"at 2° from [101]": 1.6, "along b": 2.4, "at 2° from [10−1]": 3.3}, "electron_density_of_states_mass_mₑ": 2.6, "effective_density_of_conduction_states_at_300_K_per_cm3": 1e+20, "conduction_bottom_at": "zone-boundary point k = (0, 1, 0)", "distance_to_the_next_conduction_band_eV": 0.11, "hole_mass_mₑ": 11, "hole_masses_by_direction_mₑ": {"at 7° from [10−1]": 6.1, "at 7° from [101]": 12, "along b": 30}, "hole_density_of_states_mass_mₑ": 20, "effective_density_of_valence_states_at_300_K_per_cm3": 2.3e+21, "valence_top_at": "zone-boundary point k = (0.5, 0.5, −0.5)", "distance_to_the_next_valence_band_eV": 0.0}, "structure": {"cell": {"a": 6.336, "b": 10.978, "c": 6.378, "beta": 111.7}, "sites": [["Rb", "4g", 0, 0.3267, 0], ["K", "2a", 0, 0, 0], ["K", "4h", 0, 0.1665, 0.5], ["Tc", "2d", 0, 0.5, 0.5], ["O", "4i", 0.3211, 0, 0.6805], ["O", "8j", 0.1904, 0.3777, 0.6877]], "relaxed_in": "r²SCAN", "starting_structure": "a calculated one from the Open Quantum Materials Database"}, "ground_state": {"method": "r²SCAN", "program": "dft", "energy_above_hull_meV_per_atom": 0, "magnetic_order": "none"}, "run_times": {"this_property": ["r²SCAN single point with band energies, 5 runs (12 atoms, 60 k-points): from 7 s (bands at 320 k-points) to 22 s (bands at 290 k-points) on 16 vCPUs, summing to 67 s.", "BoltzTraP2, band interpolation and Boltzmann transport (12 atoms, 7 bands, 589 irreducible k-points): 8 s on 4 vCPUs (AMD EPYC).", "Together these used 18 vCPU-minutes."]}}